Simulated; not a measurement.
{"formula": "CeHf3O8", "space_group": "P-1", "property": "point defect", "of": {"defect": "Ce on Hf's site", "site": ["Hf", "2i", 0.2225, 0.7101, 0.4822]}, "method": {"name": "HSE06 supercell at one k-point, with the atoms held where r²SCAN left them after a search in PBEsol, and corrected for its size", "program": "VASP 6.6.1, with our DFT code for the band gap and the permittivities, and pydefect 0.10.1 for the correction", "known_error": "This sort of defect wasn't checked systematically, but donors' levels deeper than 0.1 eV were 0.3 eV from measured ones on average, and anion vacancies' 0.5 eV; it binds localised holes less deeply than our study in r²SCAN, by up to 2 eV in the widest gaps."}, "notes": ["An electron that might trap itself beside it wasn't sought.", "The remaining notes are on the crystal's structure and ground state.", "The gap in r²SCAN is typically 20 to 30% too narrow, by our tests."], "caution": "Some of these results are doubtful; see the notes after them.", "values": {"stable_charges": null, "transition_levels": null}, "structure": {"cell": {"a": 5.239, "b": 5.429, "c": 10.404, "alpha": 89.47, "beta": 88.98, "gamma": 82.34}, "sites": [["Ce", "2i", 0.2369, 0.2131, 0.2633], ["Hf", "2i", 0.2225, 0.7101, 0.4822], ["Hf", "2i", 0.2289, 0.2222, 0.7698], ["Hf", "2i", 0.2333, 0.7095, 0.9865], ["O", "2i", 0.0119, 0.4838, 0.1216], ["O", "2i", 0.0455, 0.9601, 0.1212], ["O", "2i", 0.0505, 0.465, 0.6238], ["O", "2i", 0.065, 0.9808, 0.6203], ["O", "2i", 0.4281, 0.9067, 0.8629], ["O", "2i", 0.4434, 0.8539, 0.3464], ["O", "2i", 0.4483, 0.3687, 0.4094], ["O", "2i", 0.4683, 0.3985, 0.8906]], "relaxed_in": "r²SCAN", "starting_structure": "an ordered model of a disordered alloy, made by putting other elements into a structure from the Materials Project or the Crystallography Open Database and relaxing it with the learned potential PET-OMat"}, "ground_state": {"method": "r²SCAN", "program": "our DFT code", "energy_above_hull_meV_per_atom": 62, "magnetic_order": "none"}, "notes_on_the_results": {"notes": ["Charges from +4 to −2 were calculated, in a supercell of 96 atoms whose images lie 10.9 Å apart. There, at one mean-value k-point, away from Γ, VASP relaxed 26 defect structures with PBEsol, and then, with r²SCAN, the best at each charge that the defect held. A relaxation stops, often at its first step in the second functional, once it is predicted to gain under 4 meV more in the first or 8 meV in the second, and that gain is counted. One that runs out of steps may have up to 50 meV left. The size correction (after Kumagai and Oba) uses a static permittivity of 20 to 31 by axis. Of three sites it is on the one that is lowest at a charge of 0, by 0.00 and 0.03 eV in PBEsol. Its other charges were started only there, and on another site its levels may differ.", "VASP then ran HSE06 on six of the defect's structures and on the perfect cell, with the atoms held. Those are the states that were stable in r²SCAN or might become so, with any other spin that lay lowest in PBEsol but that neither of the two could hold, and the hybrid hasn't tested any other charge. The valence-band top is the perfect cell's highest level, moved by r²SCAN's step from its k-point to the true top, and the gap of 3.9 eV is HSE06's by our DFT code. These values leave out spin–orbit coupling, which narrows the ground state's gap by 0.09 eV.", "Its levels in HSE06 aren't settled, since not every run finished soundly.", "Counting from the valence-band top, the study from r²SCAN's energies, in the same gap, has (+3/+1) at 0.57 eV; (+1/0) at 0.57 eV. That study's energy at a charge of +1 isn't plain r²SCAN's, whose self-interaction tends to spread a carrier. The trapped hole's energy is taken from its orbital, as calculated in the same structure without that carrier. Not all of that study's levels are settled.", "These further numbers aren't settled. By HSE06's own states, at +3, +2, +1 and 0, (+3/+2) lies 0.42 eV above the valence-band top, the metastable (+1/0) lies 0.46 eV above the valence-band top and (+2/0) lies 0.57 eV above the valence-band top."]}, "run_times": {"this_property": ["Our DFT code, r²SCAN single point (24 atoms, 40 k-points): 22 s on 4 vCPUs (AMD EPYC 9R45).", "Our DFT code, HSE06 single point with band energies (24 atoms, 50 k-points, bands at 3 k-points): 9.1 min on 16 vCPUs (AMD EPYC).", "Our DFT code, r²SCAN single point with band energies (24 atoms, 64 k-points, bands at 4 k-points): 18 s on 16 vCPUs (AMD EPYC).", "Our DFT code, r²SCAN DFPT Γ-point phonons, permittivity and Born charges with their ground state (24 atoms, 50 k-points, 72-point k-mesh for the field's response in a reduced basis): 28 min on 16 vCPUs (AMD EPYC).", "pydefect, finite-size charge corrections, 36 runs: 2 to 4 s each on 4 vCPUs, summing to 92 s.", "Its runs, timed or not, include those on the perfect crystal, and the semilocal search for the defect's structures."]}}